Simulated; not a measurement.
{"formula": "Li3Mg2PdO6", "space_group": "C2/m", "property": "Bader charges", "method": {"name": "r²SCAN, with Bader's analysis of the density", "program": "our DFT code", "known_error": "In our tests on over 100 crystals, our DFT code's and VASP's mean charges of an element differed by 0.01 e in the median, and by about 0.3 e at most, in perchlorates, where our DFT code's match a calculation with all the electrons."}, "notes": ["A Bader charge is not an oxidation state: in a salt it's usually smaller, and in an alloy it also counts how the atoms share the space.", "Our own script averages the atoms' charges, and gives any maximum of the density on a bond between two like atoms of a non-metal or metalloid to those atoms.", "Electrons between the atoms, as in an electride, count as an atom's unless the density has a maximum there.", "The remaining notes are on the crystal's structure and ground state.", "Without a U, r²SCAN can turn an insulating oxide or halide with moments into a metal.", "r²SCAN can give a metal moments that are too large, or that the real one lacks, and can choose the wrong order."], "values": {"mean_charges_e": {"Li": 0.9, "Mg": 1.74, "Pd": 1.52, "O": -1.29}, "mean_basin_volumes_Å3": {"Li": 3.0, "Mg": 4.4, "Pd": 10.3, "O": 13.5}}, "structure": {"cell": {"a": 5.133, "b": 8.905, "c": 5.067, "beta": 109.69}, "sites": [["Li", "2a", 0, 0, 0], ["Li", "4g", 0, 0.3388, 0], ["Mg", "4h", 0, 0.1673, 0.5], ["Pd", "2d", 0, 0.5, 0.5], ["O", "4i", 0.2555, 0, 0.7319], ["O", "8j", 0.2383, 0.3394, 0.7341]], "relaxed_in": "r²SCAN", "starting_structure": "a calculated one from the Alexandria database"}, "ground_state": {"method": "r²SCAN", "program": "our DFT code", "energy_above_hull_meV_per_atom": 38, "magnetic_order": "ferromagnetic"}, "notes_on_the_results": {"notes": ["The remaining notes are on the crystal's structure and ground state.", "The ground state's Fermi level lies about 0.4 eV below a gap of about 2.0 eV, with 1 hole between them for every 12 atoms."]}, "run_times": {"this_property": ["Our DFT code, r²SCAN single point with Bader charges (12 atoms, 960 k-points, spin-polarised): 63 s on 16 vCPUs (Intel Xeon)."]}}